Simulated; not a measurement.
{"formula": "Ag2Mg2F7", "space_group": "Fd-3m", "property": "magnetic moments under pressure", "method": {"name": "r²SCAN, from cells of slightly less and more volume with the shape and atoms relaxed, at 0 K", "program": "dft", "known_error": "In our tests of r²SCAN on three strongly magnetic metals, the net moment's fall with pressure was within 12% of the measured one in two of them, but three times too small in YFe₂, and in 29 crystals whose d ln m/d ln V was 1 or more, another meta-GGA found no magnetic order in half, and typically differed by a factor of two in the rest."}, "notes": ["The remaining notes are on the crystal's structure and ground state.", "Without a U, r²SCAN can turn an insulating oxide or halide with moments into a metal.", "r²SCAN can give a metal moments that are too large, or that the real one lacks, and can choose the wrong order."], "caution": "The crystal's structure or ground state is in some doubt; see the notes after the results.", "values": {"log_moment_slope_with_log_volume": 0.05, "hydrostatic_bulk_modulus_GPa": 97.2}, "structure": {"origin_choice": 2, "cell": {"a": 10.264}, "sites": [["Ag", "16c", 0, 0, 0], ["Mg", "16d", 0.5, 0.5, 0.5], ["F", "8a", 0.125, 0.125, 0.125], ["F", "48f", 0.4243, 0.125, 0.125]], "relaxed_in": "r²SCAN", "starting_structure": "a calculated one from the Alexandria database"}, "ground_state": {"method": "r²SCAN", "program": "dft", "energy_above_hull_meV_per_atom": 15, "magnetic_order": "ferromagnetic"}, "notes_on_the_results": {"notes": ["With 2% less and more volume (steps of 0.02 in ln V), and the shape and atoms relaxed, in the same magnetic order, the pressure changes by +2.04 and −1.85 GPa, which is a bulk modulus of 97.2 GPa.", "The integral of the spin density's size, which is 0.10 μB per atom, changes by −0.10% when squeezed and by +0.11% when stretched, so d ln m/d ln V is 0.05. The net moment doesn't change.", "The remaining notes are on the crystal's structure and ground state.", "The Ag ions lie on a symmetry axis and, by a rough count from the net moment, may have their d level partly filled, and no run started from a Jahn–Teller distortion that alternates from ion to ion. So r²SCAN could have missed a gap that needs such a distortion, or an order of the orbitals or charges.", "The ground state's Fermi level lies about 0.1 eV below a gap of about 3.1 eV, with 2 holes between them for every 22 atoms."]}, "run_times": {"this_property": ["r²SCAN relaxation in a fixed cell, 3 runs (22 atoms, 7×7×7 k-mesh, spin-polarised): from 12 s (1 step) to 19 s (3 steps) on 16 vCPUs (AMD EPYC), summing to 49 s."]}}